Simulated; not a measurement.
{"material": "amorphous Be₀.₇Hf₀.₃O₁.₃ on GaN", "family": "amorphous insulators on GaN and silicon carbide", "design": {"channel": "GaN", "host": "Be", "guest": "Hf", "share": 0.3, "nitrogen": 0}, "what": "one cell of amorphous Be₀.₇Hf₀.₃O₁.₃", "formula": "Be38Hf16O70", "method": "Quenched from the melt with the learned potential PET-MAD, which also gave the vibrations, and relaxed with its cell in r²SCAN (our DFT code). The gap with vibrations is from one snapshot, so its difference from the gap at rest is noisy. A gap is at Γ. It passes over one filled level for every 20 anions, and up to as many empty ones that are spread over fewer than ten atoms. The optical permittivity is from r²SCAN in VASP.", "check_against_measurements": {"summary": "Barriers for holes were compared with 18 photoemission values from three groups, mostly of simple oxides on GaN. A change of insulator within one group's values was 0.63 eV off, against 1.03 eV for predicting no change, but among the metal oxides alone it was hardly better than predicting no change. Barriers for electrons failed the same check (1.6 eV off, no better than no change), and oxynitrides, the interface's own dipole and the other properties are unchecked.", "properties": {"barrier for holes": {"bar": "missed, with an error in a change of 0.63 eV, where 0.5 was allowed and predicting no change gives 1.03", "least_change_taken_as_resolved": "0.65 eV"}}, "failed": {"barrier for electrons": "an error in a change of 1.63 eV, against a bar of 0.50 and 1.60 for predicting no change"}}, "known_limit": "Against 12 measured cases on GaN and SiC, ten of this method's conduction edges were within about 0.8 eV, as often high as low. MgO's was about 3 eV too low, and that of an oxide of Al and Ti 1.5 eV too high. So a change in the barrier for electrons between insulators was no better than predicting none.", "caveats": ["By our own rule, a cell is partly crystallised if its cations' strongest Bragg peak is over half a perfect crystal's. Glassy ones have 0.15 to 0.4 of it, and some lie between.", "The hybrid's gaps of these glasses can miss those of real films by about 2 eV either way. Silica's is 9.9 eV against a measured 8.9 (Afanas'ev and Stesmans, 2000), and MgO's barriers on GaN are 2.3 eV for holes and 0.1 for electrons, against a measured 1.2 and 2.8 (Supardan and colleagues, 2019)."], "quench_ps": 15.0, "partly_crystallised": false, "density_g_cm3": 5.725, "optical_permittivity_zz": 3.387, "gap_ev": {"r2scan": 5.231, "hse06": 6.115, "dielectric_dependent_pbe0": 7.328, "dielectric_dependent_pbe0_with_vibrations": 7.126}, "cations": {"Be": {"anions_around": 3.5, "median_bond_angstrom": 1.602}, "Hf": {"anions_around": 6.438, "median_bond_angstrom": 2.091}}, "largest_force_left_ev_angstrom": 0.033, "structure_from_learned_potential": {"lattice_angstrom": [[10.794, 0.0, 0.0], [0.0, 10.794, 0.0], [0.0, 0.0, 10.794]], "sites_fractional": [["Be", 0.449, 0.738, 0.3922], ["O", 0.8834, 0.1503, 0.1662], ["O", 0.3816, 0.2068, 0.4112], ["O", 0.4072, 0.5619, 0.9313], ["Be", 0.8419, 0.7038, 0.0451], ["Be", 0.8478, 0.5302, 0.363], ["O", 0.9939, 0.8535, 0.4955], ["Hf", 0.0974, 0.3732, 0.3213], ["Be", 0.283, 0.3406, 0.0614], ["Be", 0.2616, 0.4495, 0.6376], ["Be", 0.0901, 0.7304, 0.0176], ["O", 0.9818, 0.5165, 0.2782], ["O", 0.236, 0.8444, 0.5732], ["O", 0.9697, 0.4258, 0.0357], ["Hf", 0.0149, 0.0178, 0.0858], ["Be", 0.1011, 0.7762, 0.5794], ["Be", 0.1099, 0.8846, 0.8149], ["O", 0.0437, 0.3029, 0.7587], ["Be", 0.5353, 0.8731, 0.8112], ["Be", 0.7224, 0.3335, 0.3168], ["O", 0.0304, 0.7887, 0.7203], ["Hf", 0.058, 0.4485, 0.8706], ["O", 0.6231, 0.2326, 0.2895], ["O", 0.0017, 0.92, 0.2532], ["O", 0.2292, 0.3048, 0.191], ["Hf", 0.3037, 0.907, 0.9982], ["O", 0.1063, 0.0238, 0.7816], ["Hf", 0.2666, 0.65, 0.8347], ["O", 0.0771, 0.133, 0.5883], ["O", 0.6595, 0.418, 0.7681], ["Hf", 0.7066, 0.72, 0.487], ["O", 0.3731, 0.8364, 0.1594], ["O", 0.4663, 0.4214, 0.3382], ["Be", 0.0912, 0.2886, 0.613], ["O", 0.7256, 0.77, 0.1157], ["O", 0.2292, 0.316, 0.6138], ["O", 0.4362, 0.0658, 0.2091], ["O", 0.8551, 0.2995, 0.3656], ["O", 0.6021, 0.1299, 0.0597], ["Be", 0.8275, 0.4359, 0.0287], ["Be", 0.2208, 0.622, 0.4149], ["O", 0.3763, 0.6769, 0.6937], ["O", 0.8496, 0.743, 0.9016], ["Hf", 0.0263, 0.0298, 0.435], ["Be", 0.2877, 0.8987, 0.4518], ["Be", 0.4635, 0.1526, 0.0276], ["Hf", 0.6719, 0.2512, 0.6734], ["Be", 0.7277, 0.0098, 0.7421], ["Be", 0.5054, 0.6723, 0.9269], ["Hf", 0.6628, 0.613, 0.2022], ["O", 0.6003, 0.6194, 0.6024], ["O", 0.5736, 0.2904, 0.5236], ["Hf", 0.3972, 0.2529, 0.5919], ["O", 0.0768, 0.6433, 0.8989], ["O", 0.7623, 0.1465, 0.821], ["Be", 0.4054, 0.1275, 0.8038], ["O", 0.909, 0.5414, 0.7826], ["O", 0.2289, 0.4734, 0.3931], ["Be", 0.4479, 0.4771, 0.2124], ["Be", 0.8829, 0.3495, 0.5057], ["O", 0.4178, 0.2964, 0.0217], ["O", 0.8455, 0.0592, 0.3979], ["O", 0.4149, 0.8754, 0.3906], ["O", 0.4867, 0.2492, 0.7756], ["Be", 0.8602, 0.1706, 0.3061], ["Be", 0.776, 0.8667, 0.9178], ["O", 0.1936, 0.7148, 0.2986], ["Be", 0.2929, 0.7092, 0.1845], ["Be", 0.3748, 0.4857, 0.4287], ["O", 0.3954, 0.4567, 0.5848], ["O", 0.8279, 0.6855, 0.3442], ["O", 0.3955, 0.0613, 0.9317], ["O", 0.2382, 0.7032, 0.0363], ["Hf", 0.5529, 0.4138, 0.935], ["O", 0.6304, 0.0692, 0.6455], ["Hf", 0.7759, 0.1601, 0.0107], ["O", 0.8078, 0.7386, 0.6418], ["Be", 0.5743, 0.9514, 0.5919], ["Be", 0.3449, 0.8231, 0.6745], ["O", 0.0829, 0.1847, 0.3319], ["Hf", 0.271, 0.1356, 0.2724], ["Hf", 0.9511, 0.1344, 0.7554], ["O", 0.6634, 0.8987, 0.4843], ["O", 0.4785, 0.8882, 0.6784], ["Be", 0.2996, 0.5581, 0.0478], ["O", 0.988, 0.6961, 0.1209], ["Be", 0.5164, 0.2886, 0.3771], ["Be", 0.9551, 0.5463, 0.1335], ["O", 0.4629, 0.8054, 0.92], ["Be", 0.9631, 0.6876, 0.817], ["O", 0.3726, 0.6367, 0.4547], ["Be", 0.9101, 0.8464, 0.6479], ["O", 0.672, 0.9064, 0.8301], ["O", 0.5563, 0.4924, 0.1129], ["O", 0.2155, 0.4472, 0.9892], ["O", 0.7261, 0.4754, 0.3054], ["Be", 0.9995, 0.5267, 0.5294], ["O", 0.6664, 0.9822, 0.2469], ["O", 0.8139, 0.9612, 0.029], ["Be", 0.4473, 0.5988, 0.5938], ["O", 0.2541, 0.8396, 0.8165], ["O", 0.1997, 0.0445, 0.1111], ["O", 0.965, 0.1364, 0.9461], ["O", 0.8458, 0.2588, 0.6167], ["Be", 0.7228, 0.9844, 0.38], ["O", 0.2095, 0.9977, 0.3865], ["O", 0.5761, 0.698, 0.3426], ["O", 0.6267, 0.6056, 0.9004], ["Be", 0.1863, 0.0728, 0.6776], ["O", 0.0889, 0.8774, 0.9758], ["O", 0.0334, 0.3807, 0.5093], ["Be", 0.5872, 0.1089, 0.2117], ["O", 0.0869, 0.6417, 0.4992], ["Hf", 0.0125, 0.7453, 0.3162], ["O", 0.1851, 0.5175, 0.7336], ["O", 0.8102, 0.5633, 0.0871], ["Be", 0.7291, 0.9093, 0.1406], ["O", 0.8656, 0.9773, 0.6915], ["Hf", 0.7322, 0.5941, 0.7494], ["Be", 0.4309, 0.9248, 0.2548], ["O", 0.348, 0.5707, 0.1801], ["O", 0.8564, 0.5096, 0.5091], ["O", 0.7255, 0.3452, 0.9963], ["O", 0.3257, 0.102, 0.6847]]}, "structure_after_r2scan": {"lattice_angstrom": [[10.832, -0.091, 0.069], [-0.091, 10.851, -0.11], [0.069, -0.11, 10.659]], "sites_fractional": [["Be", 0.4466, 0.7398, 0.3908], ["O", 0.8823, 0.1488, 0.1679], ["O", 0.3833, 0.2119, 0.4107], ["O", 0.4063, 0.5601, 0.9275], ["Be", 0.842, 0.7032, 0.0454], ["Be", 0.8472, 0.5301, 0.3693], ["O", 0.9973, 0.8534, 0.496], ["Hf", 0.0925, 0.3729, 0.3206], ["Be", 0.2812, 0.3401, 0.0607], ["Be", 0.26, 0.4488, 0.6328], ["Be", 0.0902, 0.7302, 0.0184], ["O", 0.9809, 0.518, 0.2792], ["O", 0.2356, 0.8457, 0.5742], ["O", 0.9673, 0.4247, 0.036], ["Hf", 0.015, 0.0179, 0.087], ["Be", 0.1019, 0.7765, 0.581], ["Be", 0.1111, 0.8844, 0.8163], ["O", 0.0434, 0.3015, 0.7604], ["Be", 0.5356, 0.8712, 0.8114], ["Be", 0.7243, 0.3339, 0.3186], ["O", 0.0301, 0.7895, 0.7213], ["Hf", 0.0581, 0.4498, 0.8697], ["O", 0.6238, 0.2342, 0.2885], ["O", 0.0017, 0.9183, 0.2539], ["O", 0.2253, 0.3042, 0.1908], ["Hf", 0.3049, 0.9083, 0.0003], ["O", 0.1083, 0.0222, 0.7818], ["Hf", 0.2682, 0.6508, 0.8345], ["O", 0.0794, 0.1318, 0.589], ["O", 0.6665, 0.4164, 0.7655], ["Hf", 0.7016, 0.7258, 0.4879], ["O", 0.3703, 0.8372, 0.1613], ["O", 0.4654, 0.4231, 0.3345], ["Be", 0.0919, 0.2869, 0.6136], ["O", 0.7293, 0.7683, 0.1216], ["O", 0.2298, 0.3143, 0.6144], ["O", 0.4344, 0.0654, 0.2119], ["O", 0.8572, 0.3009, 0.3651], ["O", 0.6001, 0.1294, 0.0584], ["Be", 0.8258, 0.4335, 0.028], ["Be", 0.2189, 0.6216, 0.416], ["O", 0.3759, 0.6797, 0.6912], ["O", 0.8489, 0.7412, 0.9004], ["Hf", 0.0246, 0.0289, 0.4332], ["Be", 0.2869, 0.9018, 0.4528], ["Be", 0.4643, 0.1557, 0.0241], ["Hf", 0.6767, 0.249, 0.6713], ["Be", 0.7291, 0.0097, 0.7414], ["Be", 0.5056, 0.67, 0.9245], ["Hf", 0.6651, 0.61, 0.2047], ["O", 0.5992, 0.6201, 0.602], ["O", 0.5771, 0.2927, 0.5239], ["Hf", 0.3996, 0.2578, 0.5936], ["O", 0.077, 0.6443, 0.8979], ["O", 0.7652, 0.1448, 0.8209], ["Be", 0.4068, 0.1284, 0.8026], ["O", 0.9136, 0.542, 0.777], ["O", 0.2263, 0.4731, 0.3935], ["Be", 0.4464, 0.4784, 0.2083], ["Be", 0.8854, 0.3496, 0.508], ["O", 0.4165, 0.2968, 0.0231], ["O", 0.8437, 0.0598, 0.3994], ["O", 0.4149, 0.8772, 0.3934], ["O", 0.4894, 0.2521, 0.7796], ["Be", 0.8599, 0.1701, 0.3087], ["Be", 0.7761, 0.8646, 0.9142], ["O", 0.1925, 0.7139, 0.3002], ["Be", 0.2916, 0.7088, 0.184], ["Be", 0.372, 0.4864, 0.4255], ["O", 0.3952, 0.4585, 0.5827], ["O", 0.8279, 0.6829, 0.351], ["O", 0.3967, 0.0612, 0.9297], ["O", 0.237, 0.702, 0.0372], ["Hf", 0.5538, 0.4132, 0.9301], ["O", 0.6305, 0.0691, 0.6475], ["Hf", 0.7754, 0.159, 0.0124], ["O", 0.8096, 0.7385, 0.6386], ["Be", 0.5708, 0.9534, 0.5923], ["Be", 0.3434, 0.8247, 0.6753], ["O", 0.0809, 0.1834, 0.3324], ["Hf", 0.2705, 0.138, 0.2739], ["Hf", 0.9543, 0.1313, 0.7571], ["O", 0.6609, 0.9019, 0.484], ["O", 0.4766, 0.8902, 0.6798], ["Be", 0.2995, 0.5569, 0.0453], ["O", 0.987, 0.6951, 0.1215], ["Be", 0.5172, 0.2927, 0.3757], ["Be", 0.9531, 0.5462, 0.134], ["O", 0.4633, 0.8025, 0.9199], ["Be", 0.965, 0.687, 0.8163], ["O", 0.3709, 0.6373, 0.4527], ["Be", 0.9124, 0.8454, 0.6471], ["O", 0.6729, 0.9041, 0.8272], ["O", 0.5566, 0.4944, 0.1098], ["O", 0.2142, 0.4455, 0.989], ["O", 0.7266, 0.4746, 0.3085], ["Be", 0.9996, 0.5263, 0.5386], ["O", 0.6635, 0.9844, 0.2458], ["O", 0.8109, 0.9597, 0.0271], ["Be", 0.4472, 0.6004, 0.5917], ["O", 0.2543, 0.84, 0.8177], ["O", 0.1999, 0.0452, 0.1108], ["O", 0.9658, 0.1339, 0.9481], ["O", 0.8492, 0.2553, 0.6146], ["Be", 0.7196, 0.988, 0.3797], ["O", 0.2103, 0.9997, 0.3876], ["O", 0.5741, 0.6995, 0.3421], ["O", 0.626, 0.605, 0.8947], ["Be", 0.1885, 0.073, 0.677], ["O", 0.0882, 0.8758, 0.9776], ["O", 0.0351, 0.3802, 0.5126], ["Be", 0.5849, 0.1093, 0.2108], ["O", 0.0863, 0.641, 0.5032], ["Hf", 0.0122, 0.7431, 0.3182], ["O", 0.1861, 0.5172, 0.7319], ["O", 0.8098, 0.5624, 0.0843], ["Be", 0.7277, 0.9082, 0.1401], ["O", 0.8663, 0.9758, 0.6889], ["Hf", 0.7368, 0.5916, 0.744], ["Be", 0.4297, 0.9265, 0.257], ["O", 0.3481, 0.5716, 0.1785], ["O", 0.8575, 0.5046, 0.5152], ["O", 0.724, 0.3425, 0.9951], ["O", 0.3274, 0.1051, 0.6831]]}, "run_times": ["r²SCAN and HSE06 on the channel's crystal in our DFT code (4 atoms): 11 s on 16 vCPUs (Intel Xeon).", "melt, quench and vibrations of the glass with PET-MAD, 6 runs (124 atoms): 1,548 to 3,564 s each on 4 vCPUs (AMD EPYC, Intel Xeon).", "r²SCAN relaxation of the glass in our DFT code, 6 runs (124 atoms): 141 to 421 s each on 16 vCPUs (AMD EPYC, Intel Xeon).", "levels of the glass in our DFT code, once with HSE06 and twice with dielectric-dependent PBE0, 6 runs (124 atoms): 295 to 444 s each on 16 vCPUs (AMD EPYC).", "melt and quench of the insulator on the channel with PET-MAD, 10 runs (308 atoms): 1,004 to 3,912 s each on 16 vCPUs (AMD EPYC, Intel Xeon).", "r²SCAN relaxation of the stack in our DFT code, 10 runs (398 atoms): 371 to 1,036 s each on 16 vCPUs (AMD EPYC, Intel Xeon)."]}